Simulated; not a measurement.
{"material": "amorphous Hf₉₁Te₉ oxide", "nominal_atomic_percent": {"Hf": 30.33, "O": 66.67, "Te": 3.0}, "how_its_cells_were_made": "The learned potential PET-MAD-S 1.6 cooled 6 melts of about 99 atoms (starting temperature 4200 to 4500 K) at 93 to 99 K/ps, with its pressure corrected to DFT's, to 45% of their starting temperature, and then to 300 K in a few ps. VASP, in r²SCAN+rVV10 without spin, then relaxed each glass's atoms and volume at 0 K. Springs kept the hot anions from pairing. So fast a quench leaves more disorder than a real glass has, and the composition may really crystallise or unmix.", "cell": "Number 3 of 6. One cell's values scatter about the glass's.", "atoms_in_the_cell": {"Hf": 30, "O": 66, "Te": 3}, "structure": {"method": "A learned potential's quench, last relaxed in r²SCAN+rVV10 by our DFT code.", "cubic_cell_side_angstrom": 10.854, "positions_angstrom": {"Hf": [[0.69, 10.02, 1.79], [8.21, 4.8, 0.57], [6.48, 0.55, 4.66], [0.21, 2.31, 4.73], [6.96, 6.45, 8.63], [6.19, 0.19, 10.12], [9.97, 5.03, 3.92], [3.94, 0.77, 7.5], [9.17, 8.73, 10.31], [2.27, 3.81, 8.91], [3.36, 0.54, 3.41], [9.99, 7.36, 6.54], [4.66, 6.65, 3.11], [3.41, 1.63, 0.15], [8.92, 7.56, 2.78], [6.49, 9.54, 2.1], [4.96, 5.32, 10.74], [10.43, 5.77, 9.27], [2.19, 5.83, 5.53], [2.52, 7.19, 8.38], [10.58, 2.65, 10.78], [7.49, 9.95, 7.37], [5.72, 2.69, 2.18], [8.81, 1.33, 2.21], [3.55, 8.73, 0.72], [6.81, 7.58, 5.41], [9.71, 10.25, 5.08], [1.01, 6.23, 1.1], [2.08, 9.62, 5.72], [2.75, 3.85, 3.2]], "O": [[4.97, 5.95, 8.88], [1.08, 4.22, 4.51], [2.7, 2.3, 7.73], [8.03, 0.58, 5.92], [7.53, 0.22, 0.98], [10.74, 6.53, 2.72], [5.04, 2.27, 4.29], [6.85, 7.8, 3.3], [3.65, 2.28, 2.1], [7.73, 9.87, 9.39], [3.46, 4.11, 5.3], [0.54, 7.33, 8.11], [2.68, 7.69, 6.31], [5.97, 0.23, 7.98], [10.0, 0.9, 3.83], [1.66, 2.21, 10.34], [10.16, 7.04, 0.04], [2.76, 10.73, 1.25], [6.31, 4.1, 0.84], [0.3, 6.28, 5.34], [6.17, 9.57, 5.45], [8.72, 6.69, 4.76], [4.04, 6.65, 1.02], [5.2, 6.5, 5.03], [8.12, 8.48, 1.16], [5.45, 9.53, 0.3], [10.38, 4.69, 0.37], [5.36, 0.28, 2.86], [3.34, 8.35, 9.68], [5.49, 1.72, 0.41], [9.71, 1.59, 9.3], [1.86, 4.51, 1.64], [10.7, 9.72, 10.85], [4.78, 4.54, 2.83], [5.3, 2.45, 6.88], [7.83, 10.43, 3.48], [8.54, 8.75, 5.96], [10.72, 1.07, 1.33], [8.65, 2.8, 0.76], [4.1, 0.5, 9.55], [1.67, 8.2, 1.32], [2.56, 10.18, 7.53], [3.8, 3.67, 10.28], [6.55, 8.03, 7.46], [10.14, 9.22, 3.08], [2.01, 1.97, 3.87], [9.92, 5.3, 7.26], [9.66, 10.39, 7.49], [7.29, 5.4, 6.91], [1.73, 5.91, 9.93], [0.29, 3.84, 9.01], [10.39, 2.4, 6.77], [6.82, 6.32, 10.69], [4.54, 8.62, 2.58], [1.94, 10.0, 3.63], [2.82, 6.17, 3.62], [7.31, 2.2, 3.27], [8.46, 5.57, 2.39], [2.51, 5.28, 7.5], [10.11, 3.22, 3.08], [8.96, 3.83, 5.27], [0.22, 8.82, 5.69], [8.46, 4.94, 9.35], [3.78, 0.14, 5.37], [0.64, 0.42, 5.78], [8.91, 7.46, 8.59]], "Te": [[5.28, 3.72, 5.52], [8.65, 3.91, 7.12], [0.04, 0.92, 7.94]]}}, "density": {"method": "The volume that VASP's r²SCAN+rVV10 gave after the learned potential's quench.", "known_error": "It was 4% from the measured density (root mean square) in 45 oxide glasses and dense films.", "g_per_cm3": 8.82}, "thermal_conductivity": {"method": "Calculated by the harmonic theory of Allen and Feldman, in r²SCAN+rVV10 without spin, by our plane-wave PAW DFT code. That relaxed the cell's atoms again at its volume, to 0.003 eV/Å, and found its force constants by perturbation theory, at 500 eV and Γ. They were interpolated to 4×4×4 wavevectors, with the long-ranged forces of the Born charges. A mode's diffusivity sums its couplings to the others by the heat flux, and we gave that sum's delta function a Gaussian's standard deviation of 1.1 meV, which is four spacings of the lower half of the modes. The modes have Bose–Einstein statistics, and the structure is frozen at every temperature. Anharmonicity, the long free paths of sound waves, any electrons' heat and a film's interfaces are left out.", "known_error": "It usually reads low, and it failed its check on films. For about 55 bulk oxide glasses at room temperature, it gave a median 0.8 of the measured value, and 0.65 to 1.1 for eight in ten. About a quarter of those were measured as diffusivities, which we multiplied by our own heat capacities. For 19 oxide and nitride films the median was 0.8 too, but that range was 0.5 to 1.6, and it predicted the changes between one laboratory's films no better than assuming none. In–Zn and In–Ga–Zn oxides read 0.45 to 0.75, and no oxide of Hf or Zr could be checked. Other temperatures are nearly unchecked, and the cold values can be much lower still, as Si₃N₄'s was at 100 K.", "cautions": ["Some of these results are doubtful; see the notes after them."], "at_300_k_w_per_m_k": 0.768, "along_x_y_and_z_at_300_k_w_per_m_k": [0.737, 0.779, 0.788], "by_temperature_w_per_m_k": {"100 K": 0.383, "150 K": 0.52, "200 K": 0.629, "250 K": 0.709, "300 K": 0.768, "400 K": 0.843, "500 K": 0.885, "600 K": 0.91}, "notes_on_the_results": {"cautions": ["In this cell, some interpolated modes away from Γ are imaginary, and are left out."]}}, "dielectric_response": {"method": "Perturbation theory in r²SCAN+rVV10 by our DFT code, on a shifted 2×2×2 mesh, with the ions' part from the harmonic modes at Γ. One soft mode can dominate that part in a cell.", "known_error": "These weren't themselves checked against measurements. In 356 oxide cells both constants were a median 2% above those of a method in VASP, whose static constant erred by about 25% against measured oxides. That one was 1.6 to 1.8 times too high for five of nine films with much La or Zr, and only 0.4 to 0.6 of the four highest measured constants, those of Nb₂O₅, SrTa₂O₆, LaLuO₃ and a bismuth borate.", "electronic_dielectric_constant": 4.29, "static_dielectric_constant": 18.1, "mean_born_charges_e": {"Hf": 4.96, "O": -2.44, "Te": 4.03}}, "run_times": ["r²SCAN+rVV10 relaxation, perturbation theory with a field and Allen–Feldman sums in our DFT code (99 atoms): 839 s on 16 vCPUs (AMD EPYC)."]}